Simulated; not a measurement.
{"formula": "Cs3Gd2Cl9", "space_group": "R-3c", "property": "relaxed structure and formation energy", "method": {"name": "r²SCAN+rVV10", "program": "dft"}, "notes": ["A learned potential took the relaxation's first steps, and DFT finished it. No distortion of lower symmetry was looked for, except any that an order of spins or orbitals brings, so the crystal may be unstable against one.", "The hull is built from a list of measured and predicted phases of these elements, in the same method. Most of those were relaxed by a learned potential and then loosely by DFT, which in a few left the potential's cell as it was.", "A label such as Cl1 counts that element's sites, in the structure's order.", "The formation energy is relative to bcc Cs, ferromagnetic hcp Gd and Cl₂ molecules.", "Our list of phases has no other structure of this formula, so none was compared.", "The gap of a halide in r²SCAN+rVV10 is typically 25 to 35% too narrow, by our tests.", "r²SCAN+rVV10 can choose the wrong magnetic order, or give one to a crystal that really has none."], "caution": "Some of these results are doubtful; see the notes after them.", "values": {"formation_energy_eV_per_atom": -2.597, "energy_above_hull_meV_per_atom": 1, "cohesive_energy_eV_per_atom": 4.22, "band_gap_eV": 4.29, "gap_is_direct": true, "least_direct_gap_eV": 4.29, "density_g_per_cm3": 3.88, "volume_Å3_per_atom": 31.59, "magnetic_order": "antiferromagnetic", "kind_of_order_is_decided_in_this_method": false, "net_moment_μB_per_formula_unit": 0.0, "dimensions_of_bonding": 3, "is_polar": false, "nearest_neighbours_Å": {"Gd–Cl": 2.58, "Cs–Cl": 3.62}, "neighbours": {"Cs": "12 Cl at 3.62 to 3.80 Å [CsCl₁₂ anticuboctahedron]", "Gd": "6 Cl (3 at 2.58 and 3 at 2.77 Å) [GdCl₆ octahedron, angles 78 to 103°]", "Cl1": "2 Gd at 2.77 Å (86° apart) and 4 Cs (2 at 3.79 and 2 at 3.80 Å)", "Cl2": "1 Gd at 2.58 Å and 4 Cs at 3.62 to 3.80 Å"}, "shortest_distances_of_other_pairs_Å": {"Gd–Gd": 3.79}, "lowest_mixture_of_other_formulas": [{"formula": "Cs2GdCl5", "space_group": "Pnma", "share_of_atoms": 0.762, "formation_energy_eV_per_atom": -2.577, "structure_is_from": "the Materials Project"}, {"formula": "CsGd2Cl7", "space_group": "Pnma", "share_of_atoms": 0.238, "formation_energy_eV_per_atom": -2.668, "structure_is_from": "the Materials Project"}], "energy_above_that_mixture_meV_per_atom": 1}, "structure": {"cell": {"a": 13.011, "c": 18.102}, "sites": [["Cs", "18e", 0.337, 0, 0.25], ["Gd", "12c", 0, 0, 0.1454], ["Cl", "18e", 0.8445, 0, 0.25], ["Cl", "36f", 0.0074, 0.182, 0.4165]], "relaxed_in": "r²SCAN+rVV10", "before_relaxation": {"source": "a guess, made by putting other elements into another crystal's structure, and relaxing or resizing it with learned potentials", "space_group": "R-3c", "cell": {"a": 13.174, "c": 18.558}, "sites": [["Cs", "18e", 0.3433, 0, 0.25], ["Gd", "12c", 0, 0, 0.1482], ["Cl", "18e", 0.8452, 0, 0.25], ["Cl", "36f", 0.0084, 0.1793, 0.4144]]}}, "notes_on_the_results": {"notes": ["The lowest orders that were compared lie within 1 meV per magnetic atom of each other, so in this method the crystal would order only below about 10 K, if at all, unless other pairs of spins couple more strongly.", "Through its 6 Cl, Gd shares a face with 1 Gd. That count leaves out Cs.", "The relaxed crystal is itself among the listed phases, one built by analogy with a form of Cs₃Y₂Cl₉.", "The magnetic order is undecided, since the lowest states are too close to rank with confidence.", "The gap depends on the order: in r²SCAN+rVV10 and on the same k-points, another state, with a net moment of 7.0 μB per formula unit, has a gap that is 0.05 eV narrower.", "The band gap is direct, at Γ. The conduction bands are as low at the zone-boundary point k = (0, 0.5, 1), to within 0.01 eV. Here k is in the reciprocal axes of the conventional cell."], "on_the_method": {"known_error": "On compounds with a large volume per atom in our tests, it missed measured formation enthalpies by 0.06 eV per atom and volumes by 1.7% on average. Its competing phases and elements may have used any of our builds. Put on one zero, their energies agreed within 0.13 meV per atom in nine of ten, but about one magnetic run in fifty ended in another state."}}, "run_times": {"relaxation_and_ground_state": ["The learned potential PET-OMat, first guess at the structure, which DFT may not use (28 atoms): 13 s on 4 vCPUs (AMD EPYC).", "r²SCAN+rVV10 single point, 17 runs (spin-polarised): from 16 s (28 atoms, 16 k-points, light settings) to 47 s (28 atoms, 50 k-points) on 16 vCPUs (Intel Xeon), summing to 7.6 min.", "r²SCAN+rVV10 relaxation (28 atoms, 3×3×3 k-mesh, spin-polarised, 7 steps): 42 s on 16 vCPUs (Intel Xeon).", "r²SCAN+rVV10 single point with band energies, 2 runs (28 atoms, 50 k-points, spin-polarised): 73 s (bands at 15 k-points) and 88 s (bands at 25 k-points) on 16 vCPUs (Intel Xeon).", "Together these used 3.0 vCPU-hours."]}}